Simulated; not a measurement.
{"material": "amorphous In₅₅Ge₂₁Sn₁₄W₁₀ oxide", "nominal_atomic_percent": {"Ge": 7.43, "In": 19.47, "O": 64.6, "Sn": 4.96, "W": 3.54}, "how_its_cells_were_made": "The learned potential PET-MAD-S 1.6 cooled 6 melts of about 101 atoms (starting temperature 3000 to 3800 K) at 67 to 83 K/ps, with its pressure corrected to DFT's, to 45% of their starting temperature, and then to 300 K in a few ps. VASP, in r²SCAN+rVV10 without spin, then relaxed each glass's atoms and volume at 0 K. Springs kept the hot anions from pairing. So fast a quench leaves more disorder than a real glass has, and the composition may really crystallise or unmix.", "cells": 6, "density": {"method": "The volume that VASP's r²SCAN+rVV10 gave after the learned potential's quench.", "known_error": "It was 4% from the measured density (root mean square) in 45 oxide glasses and dense films.", "g_per_cm3": 6.23}, "thermal_conductivity": {"method": "Calculated by the harmonic theory of Allen and Feldman, in r²SCAN+rVV10 without spin, by our plane-wave PAW DFT code. That relaxed each cell's atoms again at its volume, to 0.003 eV/Å, and found its force constants by perturbation theory, at 500 eV and Γ. They were interpolated to 4×4×4 wavevectors, with the long-ranged forces of the Born charges. A mode's diffusivity sums its couplings to the others by the heat flux, and we gave that sum's delta function a Gaussian's standard deviation of 1 to 1.1 meV, which is four spacings of the lower half of the modes. The modes have Bose–Einstein statistics, and the structure is frozen at every temperature. Anharmonicity, the long free paths of sound waves, any electrons' heat and a film's interfaces are left out.", "known_error": "It usually reads low, and it failed its check on films. For about 55 bulk oxide glasses at room temperature, it gave a median 0.8 of the measured value, and 0.65 to 1.1 for eight in ten. About a quarter of those were measured as diffusivities, which we multiplied by our own heat capacities. For 19 oxide and nitride films the median was 0.8 too, but that range was 0.5 to 1.6, and it predicted the changes between one laboratory's films no better than assuming none. In–Zn and In–Ga–Zn oxides read 0.45 to 0.75, and no oxide of Hf or Zr could be checked. Other temperatures are nearly unchecked, and the cold values can be much lower still, as Si₃N₄'s was at 100 K.", "numerical_tests": "In tests on three to fourteen oxide cells each, other k-points, a higher cutoff or HSE06 moved the value at 300 K by under 2%. Twice the atoms moved Al₂O₃'s by 2%, and SiO₂'s by −1 ± 8%. VASP's force constants, with our own sum, agreed within 3% in two cells.", "at_300_k_w_per_m_k": 0.65, "its_standard_error_over_the_cells": 0.02, "by_cell_at_300_k_w_per_m_k": {"1": 0.612, "2": 0.678, "3": 0.694, "4": 0.652, "5": 0.67, "6": 0.596}, "thermal_diffusivity_at_300_k_mm2_per_s": 0.279, "by_temperature_w_per_m_k": {"100 K": 0.379, "150 K": 0.489, "200 K": 0.562, "250 K": 0.614, "300 K": 0.65, "400 K": 0.696, "500 K": 0.721, "600 K": 0.736}}, "minimum_thermal_conductivity": {"method": "Cahill and Pohl's formula, for comparison, with the speeds of sound from Voigt's averages of VASP's r²SCAN+rVV10 elastic constants. For those a learned potential proposed how the ions follow a strain.", "known_error": "For about 75 oxides and nitrides, the value at 300 K was a median 1.0 times the measured one, and 0.7 to 1.6 for eight in ten. Such cells' Young's moduli average about a fifth under the measured ones, so the speeds are probably a tenth low.", "longitudinal_and_transverse_speeds_km_per_s": [4.62, 2.35], "at_300_k_w_per_m_k": 0.84, "at_high_temperature_w_per_m_k": 0.92}, "thermodynamics": {"method": "Our harmonic sums over the same r²SCAN+rVV10 modes of our DFT code, at constant volume.", "known_error": "They weren't checked against measurements. They leave out anharmonicity, expansion, the glass transition and the configurational entropy.", "heat_capacity_j_per_g_k": {"100 K": 0.168, "150 K": 0.242, "200 K": 0.299, "250 K": 0.342, "300 K": 0.374, "400 K": 0.415, "500 K": 0.44, "600 K": 0.455}, "vibrational_entropy_at_300_k_j_per_k_and_mole_of_atoms": 21.1, "zero_point_energy_mev_per_atom": 67.9}, "vibrations": {"method": "Our sums over the same harmonic r²SCAN+rVV10 modes and Allen–Feldman diffusivities of our DFT code, with the cells pooled. A participation ratio is 1 where all atoms share a mode's energy equally.", "known_error": "They weren't checked against measurements. In four cells of various glasses, VASP's wavenumbers agreed within about 5 cm⁻¹ (root mean square). So small a cell describes the lowest band poorly, and overstates a localised mode's participation ratio.", "columns": ["per cent of the modes", "their mean diffusivity in mm²/s", "per cent of the conductivity at 300 K", "their mean participation ratio at Γ", "per cent of the infrared intensity at Γ, by the Born charges of every cell"], "by_wavenumber_per_cm": {"0 to 100": [11.3, 0.502, 26.6, 0.27, 1.4], "100 to 200": [20.3, 0.351, 32.3, 0.36, 5.9], "200 to 300": [16.3, 0.231, 15.9, 0.37, 10.7], "300 to 400": [12.4, 0.183, 8.5, 0.28, 15.0], "400 to 500": [11.5, 0.185, 6.9, 0.22, 19.3], "500 to 600": [9.2, 0.192, 4.9, 0.18, 15.7], "600 to 700": [7.3, 0.158, 2.6, 0.13, 12.0], "700 to 800": [6.3, 0.144, 1.6, 0.12, 10.7], "800 to 900": [4.3, 0.086, 0.5, 0.06, 7.2], "900 to 1000": [1.1, 0.03, 0.0, 0.03, 1.9], "1000 to 1100": [0.1, 0.003, 0.0, 0.01, 0.1]}}, "dielectric_response": {"method": "Perturbation theory in r²SCAN+rVV10 by our DFT code, on a shifted 2×2×2 mesh, with the ions' part from the harmonic modes at Γ. One soft mode can dominate that part in a cell, so these are medians over every cell.", "known_error": "These weren't themselves checked against measurements. In 356 oxide cells both constants were a median 2% above those of a method in VASP, whose static constant erred by about 25% against measured oxides. That one was 1.6 to 1.8 times too high for five of nine films with much La or Zr, and only 0.4 to 0.6 of the four highest measured constants, those of Nb₂O₅, SrTa₂O₆, LaLuO₃ and a bismuth borate.", "electronic_dielectric_constant": 4.02, "static_dielectric_constant": 14.1, "mean_born_charges_e": {"Ge": 3.54, "In": 3.37, "O": -2.05, "Sn": 3.99, "W": 5.69}}, "run_times": ["r²SCAN+rVV10 relaxation, perturbation theory with a field and Allen–Feldman sums in our DFT code, 6 runs (96 to 102 atoms): 575 to 787 s each on 16 vCPUs (AMD EPYC)."]}